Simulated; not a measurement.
{"reaction": "S(NEtMe)2 → SH(NEtMe) + MeN=CHMe", "what": "β-Hydride elimination from NEtMe in bis(ethylmethylamido)sulfur, in the gas", "ligands": {"NEtMe": "ethylmethylamido"}, "about": "Each species is calculated as one uncharged molecule in vacuum, in its lowest form found, whatever its form in a real solid, liquid or vapour. Molecules are chosen to fill series, and some have never been made.", "series": ["β-Hydride elimination from NEtMe in M(NEtMe)2, in the gas", "β-Hydride elimination from X in SX2, in the gas"], "method": {"program": "The DFT code, in Gaussian basis sets, with all electrons and scalar relativity (X2C).", "structures": "Shapes, conformers and spins were searched with the learned potential OrbMol-v2. The lowest few of each spin were then relaxed in PBE0-D3(BJ), which also gave the harmonic vibrations. That used x2c-TZVPPall on C and H, and the energies' basis on other atoms.", "energies": "Single points on those structures, each with a search for lower electronic states, in x2c-TZVPPall (quadruple zeta from K on) with added diffuse functions, and with no counterpoise correction. Open shells are unrestricted, and so is a singlet where that lowers it. Each species has the spin that is lowest in ωB97M-V, which is the main method. ωB97M(2) is a double hybrid.", "CCSD(T)": "On restricted Hartree–Fock orbitals, in x2c-TZVPPall, plus MP2's change on going to x2c-QZVPPall with added diffuse functions. Hf to Hg instead have cc-pwCVTZ-PP and cc-pwCVQZ-PP, with core potentials. The valence is correlated, with any shells just under it, and the rest is frozen. It isn't extrapolated to a complete basis.", "thermal_terms": "An ideal gas at 1 bar, of rigid rotors with PBE0-D3(BJ)'s unscaled harmonic vibrations. The entropy of modes under about 100 cm⁻¹ is damped by Grimme's formula. Only one conformer counts, so entropies and free energies of floppy molecules are rough. All the methods share these terms, and the spin–orbit shift.", "charges_and_bond_orders": "Intrinsic charges and spin populations come from the DFT code's own form of intrinsic atomic orbitals, and bond orders are Wiberg–Mayer indices in similar orbitals.", "spin_orbit_coupling": "Only degenerate radicals' first-order lowering is counted, from their PBE0 orbitals, or for a free atom from the DFT code's built-in PBE atom."}, "check_against_measurements": "This kind of step is unchecked, as the check had no such case. On 16 measured enthalpies of reductive elimination (of H2, CH4, SiH4 or a halogen, mostly from groups 13 and 14), ωB97M-V is off by a mean of 11 kJ/mol (3.7%), and passes the marks that were set beforehand.", "check_of_the_search": "Of 139 random reactions that were searched again, with 2.5 times the effort and other random starts, 0 of 263 species and 2 of 32 saddles came out over 4 kJ/mol lower. The largest fall in a barrier was 41 kJ/mol (13%). The reaction enthalpies moved by a mean of 0.1 kJ/mol (0.04%). That leaves out 1 whose repeat hadn't ended.", "products_less_reactants": {"enthalpy_at_298_K_kJ_per_mol": {"ωB97M-V": 38.0, "PBE0-D3(BJ)": 48.2, "r²SCAN-D4": 39.0, "ωB97M(2)": 38.6, "CCSD(T)": 34.0}, "agreement": "The 5 values agree on its sign. They span 14 kJ/mol, or 37% of ωB97M-V's.", "its_parts_kJ_per_mol": {"ωB97M-V electronic energy": 54.0, "spin–orbit shift": 0.0, "PBE0-D3(BJ) zero-point energy": -17.5, "heating to 298 K": 1.5}, "PBE0-D3(BJ)_entropy_at_298_K_J_per_mol_K": 182, "ωB97M-V_Gibbs_energy_at_1_bar_kJ_per_mol": {"298 K": -16, "500 K": -56, "700 K": -95}, "D3(BJ)_dispersion's_part_of_PBE0's_value_kJ_per_mol": 18.2}, "barrier": {"path": "One step, in the reactant's spin, in which a hydrogen moves from the ligand's β carbon to the centre, through a four-membered ring. No other mechanism was searched, and one may be faster.", "search": "It's the lowest found in 32 tries with the learned potential OrbMol-v2, refined in PBE0-D3(BJ). Only the potential's own saddle, which lies close by, was followed downhill to both sides.", "check_against_measurements": "This reaction counts as unchecked, as the check had too few cases like it. A check on 9 measured activation energies (of β-hydride elimination from alkyls of B, Al and Ga, and of the decay of SiH4, Si2H6 and GeH4) missed its marks, as only 5 gave a saddle in PBE0. With ωB97M-V added for such saddles, 9 of the same cases give one, and ωB97M-V is off by a mean of 10 kJ/mol (6.3%), and most on Si2H6, whose saddle lies under its products. Its changes between like molecules are 83% off, and too few are clear for a verdict.", "from_the_separate_reactants_to_the_saddle_without_tunnelling": {"enthalpy_at_298_K_kJ_per_mol": {"ωB97M-V": 383.1, "PBE0-D3(BJ)": 365.9, "r²SCAN-D4": 351.9, "ωB97M(2)": 380.8, "CCSD(T)": 379.5}, "agreement": "The 5 values agree on its sign. They span 31 kJ/mol, or 8% of ωB97M-V's.", "its_parts_kJ_per_mol": {"ωB97M-V electronic energy": 399.0, "spin–orbit shift": 0.0, "PBE0-D3(BJ) zero-point energy": -16.3, "heating to 298 K": 0.4}, "PBE0-D3(BJ)_entropy_at_298_K_J_per_mol_K": 4, "ωB97M-V_Gibbs_energy_at_1_bar_kJ_per_mol": {"298 K": 382, "500 K": 381, "700 K": 381}, "D3(BJ)_dispersion's_part_of_PBE0's_value_kJ_per_mol": 1.7}, "saddle_in_PBE0-D3(BJ)": {"imaginary_wavenumber_cm⁻¹": 506, "breaking": [{"bond": "C–H", "length_Å": 2.444, "order": 0.0}, {"bond": "S–N", "length_Å": 1.69, "order": 0.94}], "forming": [{"bond": "S–H", "length_Å": 1.343, "order": 0.88}], "moving_hydrogen's_intrinsic_charge_e": 0.13, "centre's_intrinsic_charge_e": 0.8, "atoms_Å": "S 0.000 0.000 0.000; C -2.216 -2.075 2.519; C -1.951 -1.376 1.202; N -0.523 -1.332 0.880; C 0.089 -2.596 0.520; H -1.921 -3.125 2.498; H -1.679 -1.584 3.333; H -3.283 -2.039 2.744; H -2.318 -0.346 1.215; H -2.497 -1.872 0.389; H -0.440 -3.099 -0.298; H 0.094 -3.260 1.386; H 1.123 -2.427 0.221; C -1.910 2.902 -1.279; C -2.054 1.426 -0.991; N -0.870 0.709 -1.263; C -0.666 0.031 -2.530; H -1.162 3.378 -0.636; H -2.857 3.405 -1.068; H -1.638 3.163 -2.320; H -2.906 0.958 -1.492; H -0.529 0.901 0.845; H -1.470 -0.684 -2.732; H -0.669 0.781 -3.322; H 0.291 -0.505 -2.546"}}, "rates": {"method": "Transition-state theory for this one path, with no tunnelling or recrossing. It's capped where the step or its reverse would outrun the collisions of hard spheres 5 Å across. It's the forward rate alone, in the high-pressure limit, so a small molecule at a reactor's pressure can be far slower, and a surface far faster. The rates aren't checked against measurements, and an error of 10 kJ/mol changes one 8-fold at 300 °C. The methods share their entropies, whose error can be tenfold too, and isn't in the spread.", "200 °C": {"log10_of_the_rate_per_s": {"ωB97M-V": -29.1, "PBE0-D3(BJ)": -27.2, "r²SCAN-D4": -25.7, "ωB97M(2)": -28.9, "CCSD(T)": -28.7}, "spread_across_methods_in_powers_of_ten": 3.4, "in_ωB97M-V": {"set_by": "the saddle", "ΔH_kJ_per_mol": 383, "log10_of_the_prefactor_of_exp(−ΔH/RT)_per_s": 13.2}}, "300 °C": {"log10_of_the_rate_per_s": {"ωB97M-V": -21.7, "PBE0-D3(BJ)": -20.1, "r²SCAN-D4": -18.8, "ωB97M(2)": -21.4, "CCSD(T)": -21.3}, "spread_across_methods_in_powers_of_ten": 2.8, "in_ωB97M-V": {"set_by": "the saddle", "ΔH_kJ_per_mol": 383, "log10_of_the_prefactor_of_exp(−ΔH/RT)_per_s": 13.3}}, "400 °C": {"log10_of_the_rate_per_s": {"ωB97M-V": -16.4, "PBE0-D3(BJ)": -15.1, "r²SCAN-D4": -14.0, "ωB97M(2)": -16.2, "CCSD(T)": -16.1}, "spread_across_methods_in_powers_of_ten": 2.4, "in_ωB97M-V": {"set_by": "the saddle", "ΔH_kJ_per_mol": 383, "log10_of_the_prefactor_of_exp(−ΔH/RT)_per_s": 13.3}}}, "species": [{"species": "S(NEtMe)2", "name": "bis(ethylmethylamido)sulfur", "formula": "C6H16N2S", "spin": "singlet", "starts_relaxed": {"by the learned potential": 32, "by DFT, until clearly higher": 3}, "in_PBE0-D3(BJ)": {"bonds_to_the_centre": [{"ligand": "NEtMe", "count": 2, "distances_Å": {"S–N": 1.671}, "bond_order": 0.96, "relaxed_force_constant_N_per_m": 341, "ligand's_intrinsic_charge_e": -0.21}], "angles_degrees": {"N–S–N": [112]}, "centre's_charge_e": {"intrinsic": 0.41, "Bader": 0.91}, "dipole_moment_D": 2.21, "highest_filled_level_eV": -6.21, "orbital_gap_eV": 5.97, "zero_point_energy_kJ_per_mol": 585.4, "entropy_at_298_K_J_per_mol_K": 453, "strongest_harmonic_infrared_bands_[cm⁻¹,km/mol]": [[1029, 70], [2976, 68], [2991, 137], [3062, 77], [3132, 70]], "atoms_Å": "S 0.000 0.000 0.000; C -2.206 -2.046 2.529; C -2.044 -1.239 1.254; N -0.717 -1.351 0.673; C -0.383 -2.656 0.145; H -2.114 -3.119 2.351; H -1.452 -1.756 3.263; H -3.193 -1.871 2.960; H -2.210 -0.183 1.469; H -2.811 -1.545 0.526; H -1.071 -2.973 -0.652; H -0.415 -3.410 0.935; H 0.627 -2.630 -0.259; C -2.196 2.138 -0.749; C -1.976 0.916 -1.613; N -0.634 0.360 -1.509; C -0.295 -0.522 -2.605; H -2.083 1.906 0.310; H -3.201 2.530 -0.910; H -1.473 2.917 -0.997; H -2.118 1.192 -2.663; H -2.737 0.152 -1.392; H -0.956 -1.397 -2.668; H -0.368 0.022 -3.551; H 0.729 -0.872 -2.481"}}, {"species": "SH(NEtMe)", "name": "(ethylmethylamido)hydridosulfur", "formula": "C3H9NS", "spin": "singlet", "starts_relaxed": {"by the learned potential": 32, "by DFT, until clearly higher": 2}, "in_PBE0-D3(BJ)": {"bonds_to_the_centre": [{"ligand": "H", "count": 1, "distances_Å": {"S–H": 1.362}, "bond_order": 0.92, "relaxed_force_constant_N_per_m": 363, "ligand's_intrinsic_charge_e": 0.06}, {"ligand": "NEtMe", "count": 1, "distances_Å": {"S–N": 1.688}, "bond_order": 1.0, "relaxed_force_constant_N_per_m": 345, "ligand's_intrinsic_charge_e": -0.15}], "angles_degrees": {"H–S–N": [101]}, "centre's_charge_e": {"intrinsic": 0.09, "Bader": 0.46}, "dipole_moment_D": 1.76, "highest_filled_level_eV": -6.9, "orbital_gap_eV": 6.67, "zero_point_energy_kJ_per_mol": 315.0, "entropy_at_298_K_J_per_mol_K": 341, "strongest_harmonic_infrared_bands_[cm⁻¹,km/mol]": [[2521, 44], [2950, 47], [2969, 78], [3060, 35], [3080, 37]], "atoms_Å": "S 0.000 0.000 0.000; H -0.089 -1.347 -0.183; C -2.223 1.061 -1.965; C -0.994 0.327 -2.449; N 0.171 0.524 -1.595; C 1.401 0.088 -2.222; H -2.539 0.700 -0.987; H -3.045 0.913 -2.667; H -2.023 2.131 -1.886; H -0.713 0.698 -3.439; H -1.210 -0.748 -2.564; H 1.405 -0.994 -2.429; H 1.531 0.619 -3.168; H 2.242 0.316 -1.570"}}, {"species": "MeN=CHMe", "name": "N-methylethanimine", "formula": "C3H7N", "smiles": "CC=NC", "spin": "singlet"}], "run_times": ["search over shapes, conformers and spins, with the learned potential OrbMol-v2, 3 runs (11 to 25 atoms): 27 to 53 s each on 4 vCPUs (AMD EPYC, Intel Xeon).", "PBE0-D3(BJ) relaxations and vibrations, in the DFT code (25 atoms): 262 s on 8 vCPUs (AMD EPYC).", "single points in four functionals, with PBE0's charges and bond orders, in the DFT code, 2 runs (25 atoms): 160 to 281 s each on 8 vCPUs (AMD EPYC).", "PBE0-D3(BJ) relaxations and vibrations, in the DFT code, 2 runs (11 to 14 atoms): 15 to 67 s each on 4 vCPUs (AMD EPYC).", "single points in four functionals, with PBE0's charges and bond orders, in the DFT code, 2 runs (11 to 14 atoms): 34 to 110 s each on 4 vCPUs (AMD EPYC).", "CCSD(T) in a triple-zeta basis, and MP2 in a quadruple-zeta one, in the DFT code, 2 runs (25 atoms): 547 to 661 s each on 32 vCPUs (AMD EPYC).", "CCSD(T) in a triple-zeta basis, and MP2 in a quadruple-zeta one, in the DFT code (14 atoms): 37 s on 16 vCPUs (Intel Xeon).", "CCSD(T) in a triple-zeta basis, and MP2 in a quadruple-zeta one, in the DFT code (11 atoms): 12 s on 8 vCPUs (AMD EPYC).", "search for the saddle point, with the learned potential OrbMol-v2 (25 atoms): 745 s on 4 vCPUs (AMD EPYC).", "PBE0-D3(BJ) saddle search and vibrations, in the DFT code (25 atoms): 158 s on 8 vCPUs (AMD EPYC)."]}